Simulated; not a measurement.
{"formula": "Mg4HfNb3N8", "space_group": "R-3m", "property": "Bader charges", "method": {"name": "r²SCAN, with Bader's analysis of the density", "program": "our DFT code", "known_error": "In our tests on over 100 crystals, our DFT code's and VASP's mean charges of an element differed by 0.01 e in the median, and by about 0.3 e at most, in perchlorates, where our DFT code's match a calculation with all the electrons."}, "notes": ["A Bader charge is not an oxidation state: in a salt it's usually smaller, and in an alloy it also counts how the atoms share the space.", "Our own script averages the atoms' charges, and gives any maximum of the density on a bond between two like atoms of a non-metal or metalloid to those atoms.", "Electrons between the atoms, as in an electride, count as an atom's unless the density has a maximum there.", "The values leave out spin–orbit coupling."], "values": {"mean_charges_e": {"Mg": 1.73, "Hf": 2.29, "Nb": 2.14, "N": -1.95}, "mean_basin_volumes_Å3": {"Mg": 4.7, "Hf": 10.1, "Nb": 10.4, "N": 13.7}}, "structure": {"cell": {"a": 6.172, "c": 15.439}, "sites": [["Mg", "3a", 0, 0, 0], ["Mg", "9e", 0.5, 0, 0], ["Hf", "3b", 0, 0, 0.5], ["Nb", "9d", 0.5, 0, 0.5], ["N", "6c", 0, 0, 0.2484], ["N", "18h", 0.1651, 0.8349, 0.0861]], "relaxed_in": "r²SCAN", "starting_structure": "a calculated one from the Alexandria database"}, "ground_state": {"method": "r²SCAN", "program": "our DFT code", "energy_above_hull_meV_per_atom": 85, "magnetic_order": "none"}, "run_times": {"this_property": ["Our DFT code, r²SCAN single point with Bader charges (16 atoms, 11×11×11 k-mesh): 19 s on 16 vCPUs (AMD EPYC)."]}}